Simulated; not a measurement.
{"formula": "La2AgInS5", "space_group": "Cmc2_1", "property": "electronic permittivity and Born charges", "method": {"name": "HSE06 perturbation theory, with the ions held, on the structure from r²SCAN", "program": "dft", "known_error": "In our tests of HSE06 on 19 crystals without moments, the electronic permittivity was typically 2% from the measured one, and at worst 35% too low."}, "notes": ["The indices and the reflectance, at normal incidence, hold well below the gap and above the vibrations, and the polarisability is by Clausius and Mossotti's relation. A single permittivity is a mean over directions, and the single index and the reflectance follow from the mean electronic permittivity. The principal indices are listed lowest first, and the birefringence is their spread.", "Tensors have x along a and y in the plane of a and b, and a Born tensor is that of the atom at its site's listed position, with a row for each direction of the field. An element's sites are numbered in the structure's order.", "The structure's stability wasn't tested in HSE06.", "The remaining notes are on the crystal's structure and ground state.", "r²SCAN puts Cu's and Ag's filled d levels too high, so such a compound's gap is typically 0.6 to 1.1 eV too narrow, and can close."], "caution": "Some of these results are doubtful; see the notes after them.", "values": {"electronic_permittivity": 7.06, "refractive_index": 2.66, "principal_refractive_indices": [2.63, 2.669, 2.675], "birefringence": 0.045, "reflectance_below_the_gap": 0.205, "electronic_polarisability_Å3_per_formula_unit": 32.6, "electronic_permittivity_tensor": [[7.12, 0, 0], [0, 6.92, 0], [0, 0, 7.15]], "born_charges_e": [{"site": "Ag", "mean": 1.12, "tensor": [[1.42, 0, 0], [0, 0.76, -0.02], [0, -0.09, 1.19]]}, {"site": "La1", "mean": 4.35, "tensor": [[4.51, 0, 0], [0, 4.22, -0.01], [0, -0.04, 4.32]]}, {"site": "La2", "mean": 4.23, "tensor": [[4.52, 0, 0], [0, 4.19, -0.04], [0, 0.32, 3.99]]}, {"site": "In", "mean": 3.37, "tensor": [[2.94, 0, 0], [0, 3.33, -0.54], [0, -0.32, 3.85]]}, {"site": "S1", "mean": -2.36, "tensor": [[-2.45, 0, 0], [0, -2.42, 0.08], [0, 0.15, -2.21]]}, {"site": "S2", "mean": -2.56, "tensor": [[-2.3, 0, 0], [0, -2.64, 0.01], [0, 0.17, -2.75]]}, {"site": "S3", "mean": -2.77, "tensor": [[-2.8, 0, 0], [0, -2.78, 0.06], [0, -0.14, -2.74]]}, {"site": "S4", "mean": -2.68, "tensor": [[-3.08, 0, 0], [0, -1.61, 0.01], [0, 0.04, -3.35]]}, {"site": "S5", "mean": -2.71, "tensor": [[-2.77, 0, 0], [0, -3.05, 0.07], [0, 0.07, -2.3]]}]}, "structure": {"cell": {"a": 4.091, "b": 17.466, "c": 11.437}, "sites": [["Ag", "4a", 0, 0.2283, 0], ["La", "4a", 0, 0.1166, 0.2901], ["La", "4a", 0, 0.1264, 0.67], ["In", "4a", 0, 0.4131, 0.4665], ["S", "4a", 0, 0.0313, 0.0553], ["S", "4a", 0, 0.3, 0.3269], ["S", "4a", 0, 0.3071, 0.6462], ["S", "4a", 0, 0.3691, 0.9837], ["S", "4a", 0, 0.4872, 0.2716]], "relaxed_in": "r²SCAN", "starting_structure": "a calculated one from the Alexandria database"}, "ground_state": {"method": "r²SCAN", "program": "dft", "energy_above_hull_meV_per_atom": 34, "magnetic_order": "none"}, "notes_on_the_results": {"notes": ["Those differ slightly, which adds to the error of any difference between the runs, and can by itself fail a check.", "The field's first k-mesh was too coarse, so HSE06's response is from a finer one."]}, "run_times": {"this_property": ["HSE06 single point (18 atoms, 10 k-points): 15 s on 16 vCPUs (AMD EPYC).", "HSE06 DFPT permittivity and Born charges with their ground state (18 atoms, 10 k-points): 20 min on 16 vCPUs (Intel Xeon).", "r²SCAN DFPT permittivity and Born charges with their ground state (18 atoms, 10 k-points): 1.8 min on 16 vCPUs (Intel Xeon).", "r²SCAN DFPT permittivity and Born charges with their ground state (18 atoms, 40 k-points, further k-points of its own for the field's response): 58 s on 16 vCPUs (Intel Xeon).", "HSE06 DFPT permittivity and Born charges with their ground state (18 atoms, 81 k-points, further k-points of its own for the field's response): 2.8 min on 32 vCPUs (AMD EPYC).", "Together these used 7.7 vCPU-hours."]}}